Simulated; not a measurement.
{"formula": "Tm2Pd2Pb", "space_group": "P4/mbm", "property": "electric field gradients and quadrupole couplings", "method": {"name": "r²SCAN", "program": "our DFT code", "known_error": "In our tests on 74 crystals, 83 quadrupole couplings of various elements lay typically 10% from the measured ones, and within 25% four times in five, though small ones can be far off."}, "notes": ["The gradients are for atoms at rest. Vzz is the tensor's principal value of largest size. A coupling is the size of eQVzz/h, for the isotope's tabulated quadrupole moment Q (Stone, IAEA, INDC(NDS)-0833, 2021).", "Spin–orbit coupling is left out, which can move the gradients at and beside Pb. In our tests it moved some heavy elements' by next to nothing, and Bi's in Bi₂Se₃ by over half.", "The gradient at Pd is what is left of large parts that cancel. In our repeats of gradients over 0.3 × 10²¹ V/m² that passed our other checks, our DFT code's and VASP's sizes differed by over a quarter at 3 of 36 sites of Pd and 12 of 55 of Pt.", "We haven't compared a gradient at Pb with measurement, so the known error doesn't cover it.", "In our tests on five metals of lanthanides with 4f in the core, each relaxed in both codes, our DFT code's and VASP's gradients at atoms other than the lanthanide and Pt differed by up to a quarter, and small ones and their asymmetries by more.", "Any hyperfine field from the 4f moments of Tm is left out.", "The remaining notes are on the crystal's structure and ground state.", "Tm is calculated as trivalent, with its 4f electrons held in the core, so their moment and levels are left out. Its PAW file is pslibrary's, regenerated with an added f projector that was set by agreement with VASP.", "The ground state's values with spin–orbit coupling are our DFT code's without it, plus the changes that VASP finds in r²SCAN, since our DFT code can't add it with our PAW files that hold 4f electrons in the core."], "caution": "Some of these results are doubtful; see the notes after them.", "structure": {"cell": {"a": 7.768, "c": 3.555}, "sites": [["Tm", "4g", 0.1706, 0.6706, 0], ["Pd", "4h", 0.374, 0.874, 0.5], ["Pb", "2b", 0, 0, 0.5]], "relaxed_in": "r²SCAN", "starting_structure": "a measured one from the Crystallography Open Database"}, "values": {"sites": {"Tm": {"Vzz_1e21_V_per_m2": null}, "Pd": {"Vzz_1e21_V_per_m2": 10.9, "asymmetry": 0.41, "Vzz_axis": "along c", "isotope": "105Pd", "quadrupole_coupling_size_MHz": 173, "highest_NQR_line_MHz": 50.4}, "Pb": {"Vzz_1e21_V_per_m2": 19.9, "asymmetry": 0.0}}}, "ground_state": {"method": "r²SCAN", "program": "our DFT code", "energy_above_hull_meV_per_atom": 0, "magnetic_order_without_4f_moments": "none"}, "notes_on_the_results": {"notes": ["In 10²¹ V/m², Vzz comes out as +14.2 (asymmetry 0.55) at Tm. That isn't given as a value, since the 4f electrons are frozen as a round shell, which leaves out their own gradient.", "By Löwdin's projections, Pd's d orbitals hold 9.32 electrons, and dxy + dx²−y² − (dxz + dyz)/2 − dz² is +0.01, with z along the axis of Vzz. These counts move charge from anions to cations, so they compare only between sites with like neighbours, and to about 0.03 electron. A positive imbalance makes Vzz more positive, but uneven p orbitals, which aren't counted, often outweigh it.", "At Pb, a coarser mesh of k-points may change the gradient by up to a quarter, or by 0.04 × 10²¹ V/m² where it is small.", "The remaining notes are on the crystal's structure and ground state.", "Learned potentials relaxed some other structures of this formula and put them higher, and DFT didn't calculate them, so one may still be lower."]}, "run_times": {"this_property": ["Our DFT code, r²SCAN single point with electric field gradients, 2 runs (10 atoms): 11 s (882 k-points) and 18 s (1,944 k-points) on 16 vCPUs (AMD EPYC).", "Our DFT code, r²SCAN single point (10 atoms, 400 k-points): 32 s on 4 vCPUs (AMD EPYC).", "Together these used 9.9 vCPU-minutes."]}}